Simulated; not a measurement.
{"formula": "CdBeS2", "space_group": "Pna2_1", "property": "point defect", "of": {"defect": "Li on Cd's site"}, "method": {"name": "r²SCAN supercell at one k-point, searched from several starting structures in PBEsol, corrected for its size, and set against HSE06's band edges", "program": "VASP 6.6.1, with our DFT code for the band edges and the permittivity, and pydefect 0.10.1 for the correction", "known_error": "Twenty-four acceptors' levels were 0.26 eV from measured ones on average, and mostly too deep, and localised holes were up to 0.8 eV too deep; formation energies were 0.5 eV off for Schottky and Frenkel pairs, nearly all in halides, and a like calculation of neutral oxygen vacancies was 0.8 eV off."}, "notes": ["Charges from +1 to −1 were calculated, in a supercell of 64 atoms whose images lie 11.8 Å apart. There, at one mean-value k-point, away from Γ, VASP relaxed nine defect structures with PBEsol, and then, with r²SCAN, the best at each charge that the defect held. A relaxation stops, often at its first step in the second functional, once it is predicted to gain under 4 meV more in the first or 8 meV in the second, and that gain is counted. One that runs out of steps may have up to 50 meV left. The size correction (after Kumagai and Oba) uses a static permittivity of 8.5 to 9.1 by axis.", "The remaining notes are on the crystal's structure and ground state.", "The gap in r²SCAN is typically 20 to 30% too narrow, by our tests."], "caution": "Some of these results are doubtful; see the notes after them.", "structure": {"cell": {"a": 6.443, "b": 7.657, "c": 6.196}, "sites": [["Cd", "4a", 0.0892, 0.1223, 0], ["Be", "4a", 0.0707, 0.6257, 0.0008], ["S", "4a", 0.0502, 0.596, 0.6592], ["S", "4a", 0.1111, 0.1543, 0.5927]], "relaxed_in": "r²SCAN", "starting_structure": "a calculated one from the Alexandria database"}, "values": {"host_band_gap_eV": 3.6, "stable_charges": [0, -1], "further_charges_may_be_stable": true, "transition_levels": [{"charges": "0/-1", "above_valence_band_eV": 0.45, "below_conduction_band_eV": 3.14, "kind": "hole localised at the defect"}], "formation_energy_with_fermi_level_at_valence_band_top_eV": {"+1": 1.15, "0": 1.13, "-1": 1.58}, "formation_energy_with_fermi_level_in_mid_gap_eV": -0.21, "growth_for_these_energies": {"favours_the_defect": "most", "chemical_potentials_from_elements_at_0_K_eV": {"Li": -2.27, "Cd": -1.62}, "in_equilibrium_with": ["the phases into which the crystal would decompose, in its place", "elemental S", "solid CdS from the Materials Project", "solid Li₂S from the Materials Project"]}, "unpaired_electrons": {"0": 1, "-1": 0}, "capture_of_a_carrier": {"charge_before": 0, "captures": "electron", "zero_phonon_line_eV": 3.14, "relaxation_energy_eV": 0.51, "mean_phonon_energy_meV": 44, "huang_rhys_factor": 11.6, "classical_barrier_to_nonradiative_capture_eV": 3.42, "emission_peak_if_radiative_eV": 2.63, "emission_width_at_300_K_eV": 0.42}}, "ground_state": {"method": "r²SCAN", "program": "our DFT code", "energy_above_hull_meV_per_atom": 31, "magnetic_order": "none"}, "notes_on_the_results": {"notes": ["Aligned by the mean electrostatic potential, HSE06's valence-band top lies 0.41 eV below r²SCAN's, and its conduction-band bottom 0.13 eV above r²SCAN's, whose gap is 3.05 eV with the supercell's settings. Unless it is said below, a deep level stays put while those edges move, so its depth changes by that edge's shift.", "At the level (0/−1) the hole is localised on a single S (one with 2 Be, 1 Cd and 1 Li neighbours). Its energy is taken from the orbital that it empties, in the distorted cell with that orbital filled, since r²SCAN would spread it out, and moves with the valence-band top from r²SCAN to HSE06. It isn't known whether the defect can turn positive, since no starting structure put a second hole into the first one's distortion.", "At a charge of −1, it has 4 S at 2.44 to 2.49 Å, where Cd had 4 S at 2.54 Å. At a charge of 0 the defect has the localised hole. 58% of its orbital is on one S, with 8% on another S nearby. The first S's 2 bonds to Be, of 2.09 Å, lengthen by 0.07 Å, its bond to Li, of 2.44 Å, lengthens by 0.44 Å, and its bond to Cd, of 2.50 Å, lengthens by 0.07 Å. The S moves 0.23 Å relative to those neighbours.", "At a charge of +1 it or the atoms near it can rearrange, but the best such structure that was found misses being stable by 0.02 eV where it comes nearest: it has 4 S at 2.43 to 2.52 Å, where Cd had 4 S at 2.54 Å, and lies 0.4 Å off the site, and 2 S atoms have moved 0.6 to 0.8 Å off their sites, and two S have formed a bond of 2.13 Å.", "These energies put the crystal 31 meV per atom above its competing phases of other formulas, so it is taken as level with them, which narrows the chemical potentials' range or fixes them.", "At a charge of 0 the defect can capture an electron from the conduction-band bottom, which frees 3.14 eV. The atoms then move, by 2.3 amu^½ Å in mass-weighted distance, and give 0.51 eV to phonons, so the emission peaks at 2.63 eV. Of that relaxation, 0.12 eV is the correction for the cell's size, mostly for the ions' polarisation beyond it. The motion and its forces are only those within the cell. By the forces that set off that motion, the phonons' mean energy is 44 meV, and so the Huang–Rhys factor is 12. That makes the band 0.35 eV wide at half its height in the cold, and 0.42 eV at 300 K. The two states' parabolas cross 3.4 eV up, which is the classical barrier to capture without light. Any error in HSE06's gap passes into these energies. Stiff modes rule the phonons' mean energy, so the Huang–Rhys factor is a lower bound. In our tests in GaN, this method's emission peaks were 0.15 to 0.9 eV too low.", "With the Fermi level less than 2.01 eV below the conduction-band bottom its energy is below zero, so it would form until it had pushed the Fermi level back.", "Only the nearest neighbours are listed, so longer bonds may be left out. HSE06 often makes so wide a gap too narrow, by a few tenths of an eV or, in the widest, by over 2 eV, so levels may lie further from one edge or both than is given, and one just inside the true gap may be missed. The edges' error also passes into the formation energies of charged states, and of those with a shallow or localised carrier."]}, "run_times": {"this_property": ["Our DFT code, r²SCAN single point (16 atoms, 36 k-points): 12 s on 4 vCPUs (AMD EPYC).", "Our DFT code, HSE06 single point (16 atoms, 3×3×3 k-mesh): 41 s on 16 vCPUs (AMD EPYC).", "Our DFT code, r²SCAN single point with band energies (16 atoms, 64 k-points, bands at 4 k-points): 17 s on 4 vCPUs (AMD EPYC).", "Our DFT code, r²SCAN DFPT Γ-point phonons, permittivity and Born charges with their ground state (16 atoms, 36 k-points, further k-points of its own for the field's response): 2.8 min on 4 vCPUs (Intel Xeon 6975P-C).", "pydefect, finite-size charge corrections, 15 runs: 2 to 3 s each on 4 vCPUs (AMD EPYC), summing to 38 s.", "Its runs, timed or not, include those on the perfect crystal, and any on an element, but not those behind its hull of competing phases."]}}